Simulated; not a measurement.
{"formula": "InGaWO6", "space_group": "P-31c", "property": "Bader charges", "method": {"name": "r²SCAN, with Bader's analysis of the density", "program": "our DFT code", "known_error": "In our tests on over 100 crystals, our DFT code's and VASP's mean charges of an element differed by 0.01 e in the median, and by about 0.3 e at most, in perchlorates, where our DFT code's match a calculation with all the electrons."}, "notes": ["A Bader charge is not an oxidation state: in a salt it's usually smaller, and in an alloy it also counts how the atoms share the space.", "Our own script averages the atoms' charges, and gives any maximum of the density on a bond between two like atoms of a non-metal or metalloid to those atoms.", "The values leave out spin–orbit coupling.", "The remaining notes are on the crystal's structure and ground state.", "In a wide-gap oxide of Ti, V, Nb, Ta, Mo or W, the gap in r²SCAN is typically 0 to 15% below the measured edge of absorption, by our tests."], "values": {"mean_charges_e": {"In": 2.08, "Ga": 2.04, "W": 3.17, "O": -1.21}, "mean_basin_volumes_Å3": {"In": 11.8, "Ga": 6.8, "W": 8.5, "O": 12.5}}, "structure": {"cell": {"a": 5.064, "c": 9.211}, "sites": [["In", "2b", 0, 0, 0], ["Ga", "2c", "1/3", "2/3", 0.25], ["W", "2d", "2/3", "1/3", 0.25], ["O", "12i", 0.0084, 0.3593, 0.6356]], "relaxed_in": "r²SCAN", "starting_structure": "a calculated one from the Alexandria database"}, "ground_state": {"method": "r²SCAN", "program": "our DFT code", "energy_above_hull_meV_per_atom": 42, "magnetic_order": "none"}, "run_times": {"this_property": ["Our DFT code, r²SCAN single point with Bader charges (18 atoms, 256 k-points): 27 s on 4 vCPUs (AMD EPYC)."]}}